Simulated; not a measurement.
{"formula": "Bi12NiO20", "space_group": "I23", "property": "surface energy and work function", "of": {"face": "(1 0 0)", "terminations": ["2 O, with 4 Bi at 0.47 Å beneath it as cut", "2 O, with Bi2O2 at 0.89 Å beneath it as cut"]}, "method": {"name": "r²SCAN on a slab", "program": "dft", "known_error": "In our r²SCAN tests on four faces of Fe and Ni, work functions were 0.25 to 1.0 eV too low, and Fe's mean surface energy matched measurement; other magnets' are untested."}, "notes": ["The slab was started in the crystal's magnetic order, and no other was tried at the face.", "The surface stress is rough: in our test on one face of a metal, it went from 0.8 to 1.9 N/m with the mesh and the thickness.", "The moments are sizes, for each element's outermost atoms, however deep those lie. Each is within a sphere whose radius is about 0.4 of its atom's shortest bond, so a change in that bond at the face changes the value by that alone.", "The cut breaks 13.5 Bi–O (2.22 to 2.65 Å) bonds per nm², for the two new faces together.", "The slab's two sides differ, so its energy and stress are their means, and any pair of numbers is in the order of the terminations.", "The slab's atoms weren't shaken in DFT, so any distortion that orders the orbitals at the face may have been missed. In our tests with a U on six faces whose ions have a choice of orbitals, shaking lowered two surface energies, by 12 and 23%.", "The slab is bare and stoichiometric. A learned potential (PET-OMat) chose its cut and starting positions, from which r²SCAN relaxed it, with its middle held. A reconstruction may have been missed, and no other thickness was tried.", "The values leave out spin–orbit coupling.", "The remaining notes are on the crystal's structure and ground state.", "Without a U, r²SCAN can turn an insulating oxide or halide with moments into a metal.", "r²SCAN can give a metal moments that are too large, or that the real one lacks, and can choose the wrong order."], "caution": "Some of these results are doubtful; see the notes after them.", "structure": {"cell": {"a": 10.177}, "sites": [["Bi", "24f", 0.0159, 0.1763, 0.3179], ["Ni", "2a", 0, 0, 0], ["O", "8c", 0.1957, 0.1957, 0.1957], ["O", "8c", 0.3971, 0.3971, 0.3971], ["O", "24f", 0.0122, 0.3672, 0.7485]], "relaxed_in": "r²SCAN", "starting_structure": "a calculated one from the Alexandria database", "slab": {"atoms": 99, "thickness_A": 15.3, "surface_cell": {"a": 10.16, "b": 10.19, "gamma": 90.0}}}, "values": {"mean_surface_energy_J_per_m2": 0.58, "work_function_eV": [5.19, 5.36], "mean_tensile_surface_stress_averaged_over_directions_N_per_m": -0.2, "outer_atoms_move_out_from_slab_middle_A": [{"O": -0.06}, {"O": -0.3}], "moment_within_spheres_of_topmost_atoms_μB": [{"O": 0.14, "Ni": 1.87}, {"O": 0.55, "Ni": 1.92}], "their_moment_within_spheres_in_the_crystal_μB": [{"O": 0.02, "Ni": 1.96}, {"O": 0.37, "Ni": 1.96}]}, "ground_state": {"method": "r²SCAN", "program": "dft", "energy_above_hull_meV_per_atom": 27, "magnetic_order": "ferromagnetic", "kind_of_order_is_decided_in_this_method": false}, "notes_on_the_results": {"notes": ["In r²SCAN+U (U = 2.4 eV on Ni) the crystal has a gap of 0.07 eV. Here it's relaxed and cut without the U, which our slabs keep only for closed shells, or for magnets with a clear gap. The slab's d or f electrons may still have settled in other orbitals than the crystal's, which isn't checked directly.", "Another cut of this face, which the learned potential puts about as low or lower, wasn't calculated to the end or failed a check.", "The remaining notes are on the crystal's structure and ground state.", "The magnetic order is undecided, since the lowest states are too close to rank with confidence.", "A distortion to a lower symmetry strains the crystal by up to 0.2% and shifts atoms by up to 0.04 Å, which is averaged out in the structure that is given.", "The ground state's Fermi level lies about 0.2 eV below a gap of about 1.1 eV, with 1 hole between them for every 33 atoms."]}, "run_times": {"this_property": ["The learned potential PET-OMat, first guess at the structure, which DFT may not use (33 atoms): 16 s on 4 vCPUs (AMD EPYC).", "The learned potential PET-OMat, screening and relaxations of candidate slabs, 7 runs: from 10 s (at most 96 atoms) to 4.3 min (at most 145 atoms, 6 faces) on 16 vCPUs, summing to 13 min.", "r²SCAN relaxation in a fixed cell (132 atoms, 16 k-points, spin-polarised, cell with vacuum, 10 steps): 13 min on 32 vCPUs (Intel Xeon).", "r²SCAN relaxation in a fixed cell, 4 runs (spin-polarised, cell with vacuum): from 7.5 min (66 atoms, 25 k-points, 7 steps) to 52 min (99 atoms, 16 k-points, 25 steps) on 16 vCPUs (Intel Xeon), summing to 87 min.", "r²SCAN single point, 2 runs (spin-polarised): 15 min (33 atoms, 756 k-points) and 16 min (132 atoms, 36 k-points, cell with vacuum) on 32 vCPUs (Intel Xeon).", "r²SCAN single point, 6 runs (spin-polarised): from 5.9 min (33 atoms, 441 k-points) to 19 min (99 atoms, 36 k-points, cell with vacuum) on 16 vCPUs (Intel Xeon), summing to 70 min.", "r²SCAN single point with band energies (132 atoms, 36 k-points, bands at 10 k-points, spin-polarised, cell with vacuum): 15 min on 32 vCPUs (Intel Xeon).", "r²SCAN single point with band energies (66 atoms, 49 k-points, bands at 13 k-points, spin-polarised, cell with vacuum): 9.6 min on 16 vCPUs (Intel Xeon).", "Together these used 80 vCPU-hours.", "These runs were for 5 cuts of its faces together."]}}